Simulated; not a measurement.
{"formula": "Nb13In3", "space_group": "Amm2", "property": "electric field gradients and quadrupole couplings", "method": {"name": "r²SCAN", "program": "dft", "known_error": "In our tests on 74 crystals, 83 quadrupole couplings of various elements lay typically 10% from the measured ones, and within 25% four times in five, though small ones can be far off."}, "notes": ["The gradients are for atoms at rest. Vzz is the tensor's principal value of largest size. A coupling is the size of eQVzz/h, for the isotope's tabulated quadrupole moment Q (Stone, IAEA, INDC(NDS)-0833, 2021). A site's number counts its element's sites in the structure's order.", "Spin–orbit coupling is left out, which can move the gradients at and beside In. In our tests it moved some heavy elements' by next to nothing, and Bi's in Bi₂Se₃ by over half."], "caution": "Some of these results are doubtful; see the notes after them.", "values": {"sites": {"Nb1": {"Vzz_1e21_V_per_m2": null}, "Nb2": {"Vzz_1e21_V_per_m2": 7.56, "asymmetry": 0.42, "isotope": "93Nb", "quadrupole_coupling_size_MHz": 58.5, "highest_NQR_line_MHz": 9.61}, "Nb3": {"Vzz_1e21_V_per_m2": 2.09, "asymmetry": 0.2, "isotope": "93Nb", "quadrupole_coupling_size_MHz": 16.2, "highest_NQR_line_MHz": 2.68}, "Nb4": {"Vzz_1e21_V_per_m2": -2.69, "asymmetry": 0.83, "isotope": "93Nb", "quadrupole_coupling_size_MHz": 20.8, "highest_NQR_line_MHz": 3.26}, "Nb5": {"Vzz_1e21_V_per_m2": -4.0, "asymmetry": 0.46, "isotope": "93Nb", "quadrupole_coupling_size_MHz": 31.0, "highest_NQR_line_MHz": 5.07}, "Nb6": {"Vzz_1e21_V_per_m2": 7.1, "asymmetry": 0.15, "isotope": "93Nb", "quadrupole_coupling_size_MHz": 55.0, "highest_NQR_line_MHz": 9.14}, "Nb7": {"Vzz_1e21_V_per_m2": 9.04, "asymmetry": 0.23, "isotope": "93Nb", "quadrupole_coupling_size_MHz": 69.9, "highest_NQR_line_MHz": 11.6}, "In1": {"Vzz_1e21_V_per_m2": -6.93, "asymmetry": 0.55, "Vzz_axis": "along b", "isotope": "115In", "quadrupole_coupling_size_MHz": 129, "highest_NQR_line_MHz": 21.0}, "In2": {"Vzz_1e21_V_per_m2": 6.63, "asymmetry": 0.31, "Vzz_axis": "at 19° to its shortest bond (to Nb)", "isotope": "115In", "quadrupole_coupling_size_MHz": 124, "highest_NQR_line_MHz": 20.5}}}, "structure": {"cell": {"a": 6.851, "b": 9.261, "c": 9.43}, "sites": [["Nb", "2a", 0, 0, 0], ["Nb", "2a", 0, 0, 0.4898], ["Nb", "2b", 0.5, 0, 0.0039], ["Nb", "4c", 0.2442, 0, 0.2463], ["Nb", "4d", 0, 0.2381, 0.2422], ["Nb", "4e", 0.5, 0.2381, 0.2409], ["Nb", "8f", 0.2455, 0.2439, 0.9975], ["In", "2b", 0.5, 0, 0.4905], ["In", "4c", 0.2477, 0, 0.7493]], "relaxed_in": "r²SCAN", "starting_structure": "a calculated one from the Alexandria database"}, "ground_state": {"method": "r²SCAN", "program": "dft", "energy_above_hull_meV_per_atom": 53, "magnetic_order": "none"}, "notes_on_the_results": {"notes": ["In 10²¹ V/m², Vzz comes out as +0.36 (asymmetry 0.04) at Nb1. That isn't given as a value, since it changes much with the k-points.", "By Löwdin's projections, In1's p orbital along the axis of Vzz holds 0.87 electrons, and the two across it 0.77 each on average; In2's p orbital along the axis of Vzz holds 0.73 electrons, and the two across it 0.85 each on average. These counts move charge from anions to cations, so they compare only between sites with like neighbours, and to about 0.03 electron. In our tests an imbalance of under 0.2 electron followed the gradient poorly.", "At Nb2, Nb3, Nb4, Nb5, Nb6 and Nb7, a coarser mesh of k-points may change the gradient by up to a quarter, or by 0.04 × 10²¹ V/m² where it is small.", "Where the asymmetry is near 1, Vzz's sign and axis say little."]}, "run_times": {"this_property": ["r²SCAN single point with electric field gradients, 2 runs (16 atoms): 18 s (288 k-points) and 2.3 min (640 k-points) on 16 vCPUs.", "r²SCAN single point (16 atoms, 288 k-points): 43 s on 16 vCPUs (Intel Xeon).", "Together these used 53 vCPU-minutes."]}}